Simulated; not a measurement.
{"formula": "SrAl2GeO6", "space_group": "C2/c", "property": "point defect", "of": {"defect": "O vacancy", "site": ["O", "8f", 0.1354, 0.2117, 0.698]}, "method": {"name": "HSE06 supercell at one k-point, with the atoms held where r²SCAN left them after a search in PBEsol, and corrected for its size", "program": "VASP 6.6.1, with our DFT code for the band gap and the permittivities, and pydefect 0.10.1 for the correction", "known_error": "Seven anion vacancies' levels were 0.5 eV from measured ones on average."}, "notes": ["Only the nearest neighbours are listed, so longer bonds may be left out.", "The remaining notes are on the crystal's structure and ground state.", "The gap in r²SCAN is typically 20 to 30% too narrow, by our tests."], "caution": "Some of these results are doubtful; see the notes after them.", "values": {"host_band_gap_eV": 5.61, "stable_charges": [2, 0], "further_charges_may_be_stable": true, "transition_levels": [{"charges": "+2/0", "above_valence_band_eV": 3.01, "below_conduction_band_eV": 2.6}]}, "structure": {"cell": {"a": 9.625, "b": 10.931, "c": 5.618, "beta": 110.07}, "sites": [["Sr", "4e", 0, 0.1542, 0.25], ["Al", "8f", 0.2362, 0.08, 0.8419], ["Ge", "4e", 0, 0.6947, 0.25], ["O", "8f", 0.0779, 0.3739, 0.0439], ["O", "8f", 0.1354, 0.2117, 0.698], ["O", "8f", 0.179, 0.0229, 0.0849]], "relaxed_in": "r²SCAN", "starting_structure": "a calculated one from the Alexandria database"}, "ground_state": {"method": "r²SCAN", "program": "our DFT code", "energy_above_hull_meV_per_atom": 60, "magnetic_order": "none"}, "notes_on_the_results": {"notes": ["Charges from +2 to 0 were calculated, in a supercell of 80 atoms whose images lie 10.2 Å apart. There, at one mean-value k-point, away from Γ, VASP relaxed ten defect structures with PBEsol, and then, with r²SCAN, the best at each charge that the defect held. A relaxation stops, often at its first step in the second functional, once it is predicted to gain under 4 meV more in the first or 8 meV in the second, and that gain is counted. One that runs out of steps may have up to 50 meV left. The size correction (after Kumagai and Oba) uses a static permittivity of 6.3 to 8.3 by axis. Of three sites it is on the one that is lowest at a charge of +2, by 1.71 and 2.51 eV in PBEsol. Its other charges were started only there, and on another site its levels may differ.", "VASP then ran HSE06 on three of the defect's structures and on the perfect cell, with the atoms held. Those are the states that were stable in r²SCAN or might become so, and the hybrid hasn't tested any other charge. The valence-band top is the perfect cell's highest level, moved by r²SCAN's step from its k-point to the true top, and the gap of 5.6 eV is HSE06's by our DFT code.", "As the Fermi level rises through the gap, the defect's charge goes from +2 to 0. (+2/0) lies 3.01 eV above the valence-band top and 2.60 eV below the conduction-band bottom. It takes more than one electron at once (negative U), and there the charge +1 lies 0.93 eV higher. No negative state was found to be stable in the gap.", "Counting from the valence-band top, the study from r²SCAN's energies, in the same gap, has (+2/0) at 2.96 eV.", "At a charge of +2, one Al atom nearby moves 1.3 Å away from the site, and then has 4 O at 1.74 to 1.96 Å. At a charge of 0, its nearest Ge (at first 1.76 Å away) moves about 0.4 Å inwards, and its nearest Al (at first 1.77 Å away) moves about 0.15 Å inwards.", "No run was made at a negative charge, since the search stops where PBEsol shows no level of the defect's own for more electrons, so such a state isn't ruled out.", "HSE06 often makes so wide a gap too narrow, by a few tenths of an eV or, in the widest, by over 2 eV, so levels may lie further from one edge or both than is given, and one just inside the true gap may be missed."]}, "run_times": {"this_property": ["Our DFT code, r²SCAN single point (20 atoms, 36 k-points): 25 s on 4 vCPUs (Intel Xeon).", "Our DFT code, HSE06 single point (20 atoms, 24 k-points): 62 s on 16 vCPUs (Intel Xeon).", "Our DFT code, r²SCAN single point with band energies (20 atoms, 75 k-points, bands at 4 k-points): 32 s on 4 vCPUs (Intel Xeon).", "Our DFT code, r²SCAN DFPT Γ-point phonons, permittivity and Born charges with their ground state (20 atoms, 36 k-points, further k-points of its own for the field's response): 82 s on 16 vCPUs (Intel Xeon).", "pydefect, finite-size charge corrections, 10 runs: 2 to 4 s each on 4 vCPUs (AMD EPYC), summing to 25 s.", "Its runs, timed or not, include those on the perfect crystal, and the semilocal search for the defect's structures."]}}